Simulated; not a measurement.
{"formula": "La2Pt8Sn", "space_group": "Amm2", "property": "electric field gradients and quadrupole couplings", "method": {"name": "r²SCAN", "program": "dft", "known_error": "These runs use's own PAW data, which differ from the ground state's."}, "notes": ["The gradients are for atoms at rest. Vzz is the tensor's principal value of largest size. A coupling is the size of eQVzz/h, for the isotope's tabulated quadrupole moment Q (Stone, IAEA, INDC(NDS)-0833, 2021). A site's number counts its element's sites in the structure's order.", "Spin–orbit coupling is left out, which can move the gradients at and beside Pt and Sn. In our tests it moved some heavy elements' by next to nothing, and Bi's in Bi₂Se₃ by over half."], "caution": "Some of these results are doubtful; see the notes after them.", "values": {"sites": {"La": {"Vzz_1e21_V_per_m2": -7.04, "asymmetry": 0.5, "isotope": "139La", "quadrupole_coupling_size_MHz": 35.1, "highest_NQR_line_MHz": 7.32}, "Pt1": {"Vzz_1e21_V_per_m2": -10.9, "asymmetry": 0.02, "Vzz_axis": "along a"}, "Pt2": {"Vzz_1e21_V_per_m2": -11.4, "asymmetry": 0.57, "Vzz_axis": "along c (towards a neighbouring Sn)"}, "Pt3": {"Vzz_1e21_V_per_m2": -24.1, "asymmetry": 0.2, "Vzz_axis": "along a"}, "Pt4": {"Vzz_1e21_V_per_m2": -12.9, "asymmetry": 0.72, "Vzz_axis": "at 38° to its shortest bond (to Sn)"}, "Pt5": {"Vzz_1e21_V_per_m2": -18.7, "asymmetry": 0.98}, "Sn": {"Vzz_1e21_V_per_m2": -12.7, "asymmetry": 0.53}}}, "structure": {"cell": {"a": 4.326, "b": 18.047, "c": 5.606}, "sites": [["La", "4d", 0, 0.128, 0], ["Pt", "2a", 0, 0, 0.4412], ["Pt", "2b", 0.5, 0, 0.149], ["Pt", "4d", 0, 0.2039, 0.4844], ["Pt", "4e", 0.5, 0.1182, 0.455], ["Pt", "4e", 0.5, 0.2534, 0.2332], ["Sn", "2b", 0.5, 0, 0.7089]], "relaxed_in": "r²SCAN", "starting_structure": "a guess, made by putting other elements into a known structure and scaling its cell"}, "ground_state": {"method": "r²SCAN", "program": "dft", "energy_above_hull_meV_per_atom": 27, "magnetic_order": "none"}, "notes_on_the_results": {"notes": ["By Löwdin's projections in the DFT code, Pt3's d orbitals hold 8.96 electrons, and dxy + dx²−y² − (dxz + dyz)/2 − dz² is +0.17, with z along the axis of Vzz; Pt4's d orbitals hold 9.02 electrons, and dxy + dx²−y² − (dxz + dyz)/2 − dz² is +0.12, with z along the axis of Vzz; Pt5's d orbitals hold 8.98 electrons, and dxy + dx²−y² − (dxz + dyz)/2 − dz² is +0.12, with z along the axis of Vzz. These counts move charge from anions to cations, so they compare only between sites with like neighbours, and to about 0.03 electron. A positive imbalance makes Vzz more positive, but uneven p orbitals, which aren't counted, often outweigh it.", "The gradient at Pt1, Pt2, Pt3, Pt4 and Pt5 is what is left of large parts that cancel.", "At La and Sn, a coarser mesh of k-points may change the gradient by up to a quarter, or by 0.04 × 10²¹ V/m² where it is small.", "We haven't compared a gradient at Pt1, Pt2, Pt3, Pt4 and Pt5 with measurement, so the known error doesn't cover it.", "Where the asymmetry is near 1, Vzz's sign and axis say little."]}, "run_times": {"this_property": ["r²SCAN single point with electric field gradients (11 atoms, 864 k-points): 5.1 min on 4 vCPUs (Intel Xeon).", "r²SCAN single point with electric field gradients on a coarser k-mesh as a check (11 atoms, 384 k-points): 2.0 min on 4 vCPUs (Intel Xeon).", "r²SCAN single point (11 atoms, 384 k-points): 68 s on 4 vCPUs (AMD EPYC).", "Together these used 33 vCPU-minutes."]}}